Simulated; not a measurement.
{"formula": "Ba2MgAl2As4", "space_group": "C2/m", "property": "band gap", "method": {"name": "HSE06, without phonons or spin–orbit coupling, but for the values that name the coupling", "program": "dft", "known_error": "In our tests on 27 semiconductors to which it gave under 1 eV, HSE06 missed the measured gap by 0.2 eV on average."}, "notes": ["Coordinates of k are in the reciprocal axes of the conventional cell."], "values": {"band_gap_eV": 0.84, "gap_type": "indirect", "valence_top_at": "zone-boundary point k = (0.5, 0.5, 0)", "conduction_bottom_at": "zone-boundary point k = (1, 0, 0)", "least_direct_gap_eV": 1.15, "least_direct_gap_at": "zone-boundary point k = (1, 0, 0)", "band_gap_with_spin_orbit_eV": 0.84}, "structure": {"cell": {"a": 15.778, "b": 4.043, "c": 7.562, "beta": 108.73}, "sites": [["Ba", "4i", 0.1215, 0, 0.5399], ["Mg", "2a", 0, 0, 0], ["Al", "4i", 0.3308, 0, 0.0161], ["As", "4i", 0.2133, 0, 0.1894], ["As", "4i", 0.4796, 0, 0.2329]], "relaxed_in": "r²SCAN+rVV10", "starting_structure": "a calculated one from the Alexandria database"}, "ground_state": {"method": "r²SCAN+rVV10", "program": "dft", "energy_above_hull_meV_per_atom": 47, "band_gap_eV": 0.59, "magnetic_order": "none"}, "notes_on_the_results": {"notes": ["Spin–orbit coupling doesn't change the gap in r²SCAN on this structure, and so is taken not to change HSE06's."]}, "run_times": {"this_property": ["HSE06 single point with band energies (9 atoms, 80 k-points, bands at 5 k-points): 24 s on 16 vCPUs (AMD EPYC).", "r²SCAN single point, 2 runs (9 atoms): 8 s (48 k-points) and 12 s (160 k-points) on 4 vCPUs (AMD EPYC).", "r²SCAN single point with band energies (9 atoms, 96 k-points, bands at 178 k-points): 12 s on 16 vCPUs (AMD EPYC).", "r²SCAN single point with band energies, 2 runs (9 atoms, 96 k-points): 15 s (bands at 26 k-points) and 18 s (bands at 39 k-points) on 4 vCPUs (AMD EPYC).", "r²SCAN+SOC single point with band energies (9 atoms, 80 k-points, with a search for the band edges over many further k-points): 26 s on 16 vCPUs (AMD EPYC).", "Together these used 20 vCPU-minutes.", "Of these, the runs added for a study of the band edges with spin–orbit coupling (methods run: r²SCAN, r²SCAN+SOC) used 14 vCPU-minutes.", "A calculation may also rest on runs that weren't added for it."]}}